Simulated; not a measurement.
{"formula": "Zn5Se4S", "space_group": "R3m", "property": "dielectric response", "method": {"name": "r²SCAN perturbation theory, at 0 K", "program": "dft", "known_error": "In our tests against measurements, in r²SCAN, electronic permittivities of main-group and closed-shell compounds were typically 4% too high (65 crystals), and static ones under 20 were 4% off (85, mostly measured at room temperature)."}, "notes": ["The indices and the reflectance, at normal incidence, hold well below the gap and above the vibrations, and the polarisability is by Clausius and Mossotti's relation. A single permittivity is a mean over directions, and the single index and the reflectance follow from the mean electronic permittivity. The principal indices are listed lowest first, and the birefringence is their spread.", "Tensors have x along a and y in the plane of a and b, and a Born tensor is that of the atom at its site's listed position, with a row for each direction of the field. An element's sites are numbered in the structure's order.", "The listed frequencies are harmonic, at Γ and transverse, with each degenerate set given once. Stability away from Γ wasn't calculated.", "The static permittivity is for a cell that keeps its shape, so it leaves out any part from a piezoelectric strain.", "The remaining notes are on the crystal's structure and ground state.", "The gap in r²SCAN is typically 20 to 30% too narrow, by our tests."], "caution": "Some of these results are doubtful; see the notes after them.", "structure": {"cell": {"a": 3.967, "c": 48.6}, "sites": [["Zn", "3a", 0, 0, 0], ["Zn", "3a", 0, 0, 0.1978], ["Zn", "3a", 0, 0, 0.3956], ["Zn", "3a", 0, 0, 0.5988], ["Zn", "3a", 0, 0, 0.7968], ["Se", "3a", 0, 0, 0.1474], ["Se", "3a", 0, 0, 0.5484], ["Se", "3a", 0, 0, 0.7464], ["Se", "3a", 0, 0, 0.9495], ["S", "3a", 0, 0, 0.3476]], "relaxed_in": "r²SCAN", "starting_structure": "a calculated one from the Materials Project"}, "values": {"static_permittivity": 9.33, "electronic_permittivity": 6.21, "ionic_permittivity": 3.13, "refractive_index": 2.49, "principal_refractive_indices": [2.49, 2.493, 2.493], "birefringence": 0.003, "reflectance_below_the_gap": 0.183, "electronic_polarisability_Å3_per_formula_unit": 33.5, "static_permittivity_tensor": [[9.36, 0, 0], [0, 9.36, 0], [0, 0, 9.28]], "electronic_permittivity_tensor": [[6.21, 0, 0], [0, 6.21, 0], [0, 0, 6.2]], "born_charges_e": [{"site": "Zn1", "mean": 2.13, "tensor": [[2.09, 0, 0], [0, 2.09, 0], [0, 0, 2.21]]}, {"site": "Zn2", "mean": 2.01, "tensor": [[2.02, 0, 0], [0, 2.02, 0], [0, 0, 1.99]]}, {"site": "Zn3", "mean": 2.05, "tensor": [[2.06, 0, 0], [0, 2.06, 0], [0, 0, 2.05]]}, {"site": "Zn4", "mean": 2.0, "tensor": [[2.01, 0, 0], [0, 2.01, 0], [0, 0, 1.98]]}, {"site": "Zn5", "mean": 2.02, "tensor": [[2.02, 0, 0], [0, 2.02, 0], [0, 0, 2.0]]}, {"site": "Se1", "mean": -2.01, "tensor": [[-2.02, 0, 0], [0, -2.02, 0], [0, 0, -1.99]]}, {"site": "Se2", "mean": -2.0, "tensor": [[-2.02, 0, 0], [0, -2.02, 0], [0, 0, -1.98]]}, {"site": "Se3", "mean": -2.0, "tensor": [[-2.01, 0, 0], [0, -2.01, 0], [0, 0, -1.99]]}, {"site": "Se4", "mean": -2.0, "tensor": [[-1.99, 0, 0], [0, -1.99, 0], [0, 0, -2.0]]}, {"site": "S", "mean": -2.2, "tensor": [[-2.17, 0, 0], [0, -2.17, 0], [0, 0, -2.27]]}], "infrared_active_frequencies_cm-1": [39, 41, 54, 61, 95, 100, 163, 171, 209, 209, 210, 210, 211, 222, 233, 244, 246, 318], "permittivity_that_each_adds": [0.0, 0.0, 0.0, 0.01, 0.0, 0.0, 0.01, 0.01, 0.45, 0.87, 1.02, 0.11, 0.06, 0.01, 0.03, 0.0, 0.45, 0.1], "other_optical_frequencies_cm-1": [], "highest_polar_longitudinal_frequency_cm-1": 329}, "ground_state": {"method": "r²SCAN", "program": "dft", "energy_above_hull_meV_per_atom": 8, "magnetic_order": "none"}, "notes_on_the_results": {"notes": ["The k-mesh may be coarse for the vibrations. It wasn't refined further, since a small error in their forces would change the static permittivity by under 4%.", "Of the 3.13 that the ions add to the mean permittivity, 1.02 comes from the vibration at 210 cm⁻¹ (kinetic energy 53% Zn and 47% Se), 0.87 from that at 209 cm⁻¹ (53% Zn and 46% Se) and 0.45 from that at 209 cm⁻¹ (52% Zn and 48% Se). The polar vibrations' mean frequency, weighted by what each adds and taken over inverse squares, is 216 cm⁻¹.", "The lowest optical vibration's kinetic energy is 51% Se and 48% Zn, and the highest one's 78% S and 20% Zn."]}, "run_times": {"this_property": ["r²SCAN DFPT Γ-point phonons, permittivity and Born charges with their ground state (10 atoms, 100 k-points, 100-point k-mesh for the density and further k-points of its own for the field's response): 76 s on 16 vCPUs (AMD EPYC)."]}}